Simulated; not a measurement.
{"formula": "Ni2IrGa", "space_group": "F-43m", "property": "magnetocrystalline anisotropy and orbital moments", "method": {"name": "r²SCAN with spin–orbit coupling, by second variation with a local stand-in for r²SCAN's exchange–correlation kernel in the spins' response", "program": "dft", "known_error": "We haven't tested its orbital moments against measurements."}, "notes": ["Orbital moments are means over a site's atoms, within atomic spheres, in second variation, and positive where parallel to the atom's spin.", "The finest k-mesh has 729 points, with 41 empty bands and a smearing of 0.1 eV.", "An element's sites are numbered as they come in the structure.", "The remaining notes are on the crystal's structure and ground state.", "r²SCAN can give a metal moments that are too large, or that the real one lacks, and can choose the wrong order."], "caution": "The crystal's structure or ground state is in some doubt; see the notes after the results.", "values": {"anisotropy_constant_MJ_per_m3": null, "spin_magnetisation_T": 0.33, "orbital_moments_μB": {"spins along a": {"Ni2": 0.02, "Ir": 0.061}}}, "structure": {"cell": {"a": 5.821}, "sites": [["Ni", "4a", 0, 0, 0], ["Ni", "4c", 0.25, 0.25, 0.25], ["Ir", "4b", 0.5, 0.5, 0.5], ["Ga", "4d", 0.75, 0.75, 0.75]], "relaxed_in": "r²SCAN", "starting_structure": "a calculated one from the Open Quantum Materials Database"}, "ground_state": {"method": "r²SCAN", "program": "dft", "energy_above_hull_meV_per_atom": 67, "magnetic_order": "ferromagnetic"}, "notes_on_the_results": {"notes": ["Spin–orbit coupling is added to the collinear state by second variation. In r²SCAN the spin moments within atomic spheres are Ni1 0.39, Ni2 0.79, Ir 0.31 μB.", "The crystal and its order are cubic, so to second order in the coupling no direction is favoured. The fourth-order constant that is left isn't calculated. In a metal it is usually some hundredths of a MJ/m³, but can be much more where an atom has a large orbital moment.", "The remaining notes are on the crystal's structure and ground state.", "Another structure of this formula, one from Alexandria in space group P4/mmm, lies 45 meV per atom below the crystal."]}, "run_times": {"this_property": ["r²SCAN single point with force-theorem magnetic anisotropy (4 atoms, 9×9×9 k-mesh, spin-polarised): 68 s on 4 vCPUs (Intel Xeon)."]}}